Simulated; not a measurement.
{"formula": "LiBiI4", "space_group": "P2/m", "property": "refractive index and optical absorption", "method": {"name": "r²SCAN+rVV10 by independent particles, moved to HSE06's gap, without excitons, local fields, phonons or spin–orbit coupling", "program": "dft", "known_error": "In our tests on 54 crystals with direct gaps over 1.2 eV, it missed the refractive index measured below the gap by 3% on average, while Abbe numbers were about a quarter too high, and absorption near the edge was often only half the measured."}, "notes": ["Local fields would lower the index and the absorption most for light polarised perpendicular to its layers. In our tests on four layered semiconductors, that index less the one within the layers was 0.2 to 0.6 too high, so a large birefringence may be half the real one, and a small one many times too small or of the wrong sign. If p, d or f levels of Bi and I form a band edge, spin–orbit coupling mixes them, which can shrink the spread between polarisations.", "The onsets share the error of HSE06's gap. In our tests on 56 compounds of Tl, Pb or Bi, HSE06 without spin–orbit coupling missed the measured gap by 0.5 eV on average, and was usually too wide.", "Coordinates of k are in the reciprocal axes of the conventional cell.", "The remaining notes are on the crystal's structure and ground state.", "Without spin–orbit coupling, the gap in r²SCAN+rVV10 of a compound of Pb, Bi or Po can be far wider than the real one, as it is in PbTe and Bi₂Te₃.", "With spin–orbit coupling a gap in r²SCAN+rVV10 is usually too narrow, so it needn't be nearer the real one than the gap without."], "caution": "Some of these results are doubtful; see the notes after them.", "values": {"refractive_index_at_long_wavelengths": 2.47, "electronic_permittivity": 6.1, "refractive_index_at_589_nm": 2.71, "refractive_index_at_589_nm_by_polarisation": {"at 40° from c": 2.64, "along b": 2.72, "at 21° from a": 2.78}, "birefringence_at_long_wavelengths": 0.092, "birefringence_at_589_nm": 0.138, "abbe_number": null, "onset_of_direct_absorption_at_1_per_μm_eV": 2.77, "onset_above_band_gap_eV": 0.34, "onset_of_direct_absorption_at_10_per_μm_eV": 3.12, "direct_absorption_at_589_nm_per_μm": 0, "efficiency_of_an_ideal_solar_cell_0.5_μm_thick_by_direct_absorption_percent": 6.8}, "structure": {"cell": {"a": 7.456, "b": 4.317, "c": 7.37, "beta": 108.92}, "sites": [["Li", "1a", 0, 0, 0], ["Bi", "1e", 0.5, 0.5, 0], ["I", "2m", 0.2461, 0, 0.7364], ["I", "2n", 0.2361, 0.5, 0.242]], "relaxed_in": "r²SCAN+rVV10", "starting_structure": "a calculated one from the Alexandria database"}, "ground_state": {"method": "r²SCAN+rVV10", "program": "dft", "energy_above_hull_meV_per_atom": 18, "magnetic_order": "none"}, "notes_on_the_results": {"notes": ["Every transition is moved up by 0.43 eV, which makes the least direct gap 2.67 eV, as in HSE06. The band gap in HSE06 is 2.43 eV, and without phonons nothing is absorbed between the two.", "The transition across r²SCAN+rVV10's least direct gap, at the zone-boundary point k = (0.5, 0, 0), is allowed: its Kane energy 2|p|²/m is 1.07 eV, as a mean over polarisations. That is summed over the 2 transitions within about 0.03 eV of the lowest.", "Some polarisation reaches 1 per μm at 2.71 eV, and at 2.89 eV all of them do, a spread of 0.17 eV. The first polarisation lies at 34° from c and the last at 51° from a, 89° apart.", "Up to 10 eV, the mean ε₂, smoothed by 0.1 eV, has peaks of 18 at 4.2 eV and 7.1 at 7.8 eV.", "The mean index rises by 0.2546 from 656 to 486 nm, for an Abbe number of 6.7, which doesn't count, since the crystal absorbs at or near those wavelengths.", "Sunlight (AM1.5G) offers 7.1 mA/cm² above the band gap of 2.43 eV, of which a film 500 nm thick on a mirror, with no reflection at its front, absorbs 3.5 by direct transitions. With only the radiative loss of a perfect absorber with that gap, a film's efficiency would be 6.8%.", "Spin–orbit coupling, which is left out, narrows the least direct gap by 0.94 eV, and may move the onsets by as much. The absorption at 589 nm could then be much stronger. A solar cell's efficiency could be far from this one.", "The remaining notes are on the crystal's structure and ground state.", "The crystal lies 18 meV per atom above another structure of this formula, one from our own calculations in space group P2/c."]}, "run_times": {"this_property": ["HSE06 single point with band energies (6 atoms, 48 k-points, bands at 9 k-points): 20 s on 16 vCPUs (AMD EPYC).", "r²SCAN+rVV10 single point with independent-particle optics (6 atoms, 80 k-points, 82 bands, k·p interpolation between the k-points): 48 s on 4 vCPUs (AMD EPYC).", "r²SCAN+rVV10 single point with independent-particle optics (6 atoms, 80 k-points, 1 k-point for the optics, 14 empty bands): 23 s on 4 vCPUs (AMD EPYC).", "Together these used 10 vCPU-minutes."]}}